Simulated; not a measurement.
{"material": "amorphous SiO₂/largely crystalline HfO₂ with an oxide layer of 75% Dy and 25% Sc", "family": "dipole layers between amorphous silica and largely crystalline hafnia", "design": {"dopant": "Sc", "codopant": "Dy", "share": 75}, "added_cations_1e14_per_cm2": {"Dy": 5.44, "Sc": 1.81}, "method": "Learned potentials made this structure. NEP89 quenched the two films, and PET-MAD relaxed them, and then, with every mass set to 25 u, melted the middle of the stack at 5000 K, held it at 3200 K for 4.5 ps, cooled it to 1400 K in 9 ps and then to 100 K, and relaxed it. r²SCAN in our DFT code at 500 eV (PAW, Γ point, dipole correction) then relaxed it for up to 12 steps, towards 0.12 eV/Å. Atoms tagged 0 stayed where the potentials put them, and those tagged 2 moved as one body. The undoped stacks' and crystalline oxides' values were calculated beforehand in our DFT code, with the same PAW files. A threshold shift is the vacuum step of a blank, which is the same stack with a layer of HfO₂, less this stack's. The learned potential is poor for open 4f shells, so it melted Y in place of Dy, and only the DFT relaxation tells the two apart. There Dy is trivalent, with its 4f electrons held in the core, so their levels are left out of the gap.", "check_against_measurements": "This method missed its check: for six elements, differences between mean shifts were 0.32 V off, where 0.25 was allowed and predicting no change gives 0.44. That supports a large change's direction, and not its size. The other quantities are unchecked. Measured with Dy alone, in other stacks: about −0.25 V from a 1 nm cap, of which an unknown share reached the interface (Van Elshocht et al., Journal of Vacuum Science and Technology B 27, 209, 2009). Measured with Sc alone, in other stacks: −0.05 V for a whole film of its oxide, with fixed charge taken out (Adachi et al., ECS Transactions 11(4), 157, 2007).", "limits": "There is no silicon channel, gate metal or fixed charge, and the layer was put at the interface by hand. The potentials have no explicit long-range electrostatics. PET-MAD's energies favour large dipoles more than r²SCAN's do, so it probably exaggerates differences between layers. The slab's free faces can set its gap. The melt's height is fixed by an assumed volume for each oxide, which the added thickness mostly repeats.", "note": "This is one small glass. Its step scatters from glass to glass by 0.6 to 1.2 V, depending on the layer, so only the mean of many is a prediction. A state's shares are as our DFT code divides it among the atoms, and another division would give other shares.", "caution": "Some of these results are doubtful; see the notes after them.", "zero_of_the_shifts": "The blank only adds HfO₂ to HfO₂, which should shift nothing, yet its vacuum step lies 0.26 ± 0.05 V from that of the stack with no layer, for an unknown cause. So the zero of these shifts is unsure by about that much, and those from the blank were mostly more negative than the measured ones.", "threshold_shift_of_all_cells_V": {"mean": -0.432, "standard_error": 0.078, "cells": 127, "mean_from_the_stack_with_no_layer": -0.169}, "r2SCAN": {"vacuum_step_hafnia_less_silica_eV": -0.827, "slab_gap_eV": 4.135, "highest_filled_state_shares": {"O": 0.95, "Si": 0.0, "Hf": 0.05, "Sc": 0.0, "Dy": 0.0}, "lowest_empty_state_shares": {"O": 0.58, "Si": 0.01, "Hf": 0.34, "Sc": 0.01, "Dy": 0.07}, "threshold_shift_V": -0.813, "largest_force_left_eV_per_angstrom": 0.235, "dopants": {"Dy": {"effective_coordination_number": 5.44, "oxygen_bond_angstrom": 2.284, "share_of_its_oxygens_on_Si": 0.4, "share_of_its_oxygens_on_Hf": 0.68}, "Sc": {"effective_coordination_number": 5.29, "oxygen_bond_angstrom": 2.102, "share_of_its_oxygens_on_Si": 0.33, "share_of_its_oxygens_on_Hf": 0.67}}, "Si_O_Si_bridges": 41, "oxygens_on_one_Si": 14, "O_O_bonds": 0}, "HSE06_on_that_structure": {"vacuum_step_hafnia_less_silica_eV": -0.921, "slab_gap_eV": 5.165}, "structure_from_the_learned_potentials": {"cell_angstrom": [10.5, 10.5, 29.0], "elements": "O O Si O Si O Si O O O O Si O Si O O Si O O O O O O Si O O O O Si O O O Si Si Si O O Si O O Si O Si O O Si Si O O Si O Si Si O Si Si O O O O O O O O O O O Si O O Si Si O O Hf Hf O O O Hf Hf O O O O Hf Hf O Hf O Hf Hf O O O O O O O Hf Hf O O O O O O O O O Hf Hf O O O Hf Hf O O Hf O Hf O O O O Hf O Hf Hf O Hf Hf O O O O O Hf O Hf O O O O Sc Dy Dy O Dy O Dy O O Dy O O O O O Sc Dy O O", "tags": "00001100111011010101000000110000100001011011001110101111010001100100101011122122111212212221211121221111211112211212122221222111222112221212122111111111111111111111", "positions_angstrom": [[2.664, 7.051, 7.403], [5.564, 3.476, 7.874], [6.219, 0.589, 6.904], [2.446, 10.055, 8.814], [3.965, 2.602, 11.637], [2.068, 5.266, 17.756], [6.163, 3.412, 6.374], [1.375, 8.033, 5.37], [8.748, 9.144, 11.996], [6.887, 7.111, 10.038], [0.072, 7.152, 12.205], [8.824, 4.387, 7.192], [5.587, 6.132, 11.798], [3.499, 5.311, 16.968], [7.292, 1.156, 8.016], [1.061, 5.256, 10.715], [5.41, 6.345, 5.88], [4.111, 7.107, 9.728], [6.736, 7.254, 5.571], [0.223, 9.887, 10.208], [0.376, 8.959, 7.621], [8.032, 5.595, 7.872], [9.531, 3.603, 8.432], [0.558, 3.048, 8.454], [3.46, 4.846, 8.452], [6.916, 9.828, 6.17], [3.814, 6.658, 16.142], [6.278, 0.366, 10.306], [0.179, 8.973, 6.023], [4.008, 6.889, 5.186], [3.392, 2.081, 8.474], [5.607, 4.732, 5.556], [1.133, 3.723, 11.265], [7.649, 8.38, 6.362], [3.836, 6.4, 8.33], [9.908, 4.815, 6.051], [5.872, 1.86, 5.907], [9.648, 10.307, 11.349], [5.21, 6.528, 7.479], [1.334, 7.688, 9.783], [0.21, 0.973, 14.214], [7.77, 8.082, 7.972], [5.364, 7.288, 10.716], [9.407, 6.745, 9.839], [9.162, 8.438, 5.724], [3.307, 0.58, 7.852], [8.069, 6.841, 8.93], [0.112, 0.306, 12.681], [9.328, 1.83, 14.404], [0.934, 4.253, 5.946], [2.501, 3.172, 11.923], [4.21, 3.451, 8.738], [7.419, 1.374, 9.706], [4.16, 0.978, 11.637], [1.101, 9.154, 9.08], [5.449, 10.398, 11.605], [0.987, 2.714, 5.324], [4.568, 3.37, 10.304], [1.383, 4.032, 7.475], [1.86, 5.415, 5.312], [4.829, 0.07, 7.6], [1.048, 2.811, 9.932], [8.789, 0.916, 10.505], [2.594, 0.757, 6.397], [7.766, 3.491, 6.392], [7.184, 2.883, 10.215], [0.278, 0.039, 5.516], [2.464, 6.873, 5.783], [5.179, 8.775, 11.363], [0.528, 1.597, 7.706], [0.352, 6.729, 10.677], [1.073, 1.298, 6.176], [4.751, 1.845, 17.859], [10.078, 5.282, 18.046], [8.97, 5.434, 19.722], [2.452, 8.748, 23.393], [0.982, 8.751, 22.0], [10.243, 10.459, 20.144], [8.953, 8.759, 21.792], [2.454, 1.746, 23.393], [9.12, 8.798, 19.676], [7.288, 1.992, 18.489], [10.29, 7.011, 20.1], [1.307, 10.499, 23.814], [6.15, 10.427, 13.053], [2.454, 5.244, 23.391], [10.37, 3.497, 22.278], [4.719, 5.203, 18.075], [7.707, 5.25, 23.377], [3.752, 6.997, 23.763], [5.116, 6.999, 22.287], [3.55, 2.091, 19.661], [3.75, 10.497, 23.768], [5.029, 3.28, 20.051], [6.729, 4.222, 16.344], [4.771, 7.117, 20.17], [8.953, 1.749, 21.795], [8.246, 5.06, 12.136], [0.985, 5.247, 21.994], [5.114, 10.498, 22.29], [6.091, 6.706, 18.69], [6.665, 7.232, 16.88], [4.489, 0.114, 19.939], [5.12, 8.753, 18.248], [3.699, 8.752, 21.807], [6.508, 5.991, 14.222], [0.889, 7.386, 15.902], [2.227, 1.909, 17.795], [5.02, 1.937, 15.06], [6.229, 8.75, 21.994], [5.118, 3.498, 22.287], [0.803, 3.443, 18.443], [2.016, 3.294, 19.937], [6.231, 1.747, 22.001], [9.837, 3.523, 20.004], [10.372, 6.999, 22.276], [3.699, 8.719, 19.706], [9.004, 7.002, 23.745], [6.561, 10.496, 23.812], [7.706, 8.75, 23.379], [8.957, 5.25, 21.792], [9.045, 3.773, 13.54], [1.306, 3.499, 23.814], [9.002, 0.001, 23.756], [3.703, 1.745, 21.807], [3.58, 3.947, 16.069], [3.292, 1.705, 15.972], [7.677, 10.159, 19.361], [7.708, 1.747, 23.383], [10.368, 0.001, 22.28], [3.751, 3.494, 23.763], [6.114, 0.26, 18.261], [7.792, 6.078, 15.624], [6.231, 5.25, 21.993], [6.562, 3.502, 23.808], [1.309, 6.996, 23.808], [7.76, 7.228, 19.654], [9.001, 3.5, 23.748], [0.8, 7.002, 17.744], [3.703, 5.244, 21.807], [6.04, 3.51, 18.084], [0.985, 1.75, 21.998], [6.563, 7.0, 23.807], [6.375, 10.292, 16.377], [10.21, 1.756, 18.03], [6.536, 4.108, 11.588], [0.011, 8.237, 14.106], [4.814, 8.614, 16.091], [8.555, 7.606, 14.513], [5.312, 4.148, 14.607], [2.13, 8.432, 18.566], [6.98, 1.112, 14.557], [10.028, 8.672, 17.901], [4.894, 3.39, 12.665], [0.897, 10.4, 17.305], [0.094, 10.18, 15.245], [0.046, 3.384, 12.357], [9.329, 4.925, 15.059], [7.16, 3.09, 13.526], [1.606, 1.667, 14.761], [8.97, 1.522, 19.602], [7.796, 7.146, 12.46], [7.164, 4.913, 19.016], [3.207, 10.219, 16.301]]}, "structure_after_r2SCAN": {"cell_angstrom": [10.5, 10.5, 29.0], "elements": "O O Si O Si O Si O O O O Si O Si O O Si O O O O O O Si O O O O Si O O O Si Si Si O O Si O O Si O Si O O Si Si O O Si O Si Si O Si Si O O O O O O O O O O O Si O O Si Si O O Hf Hf O O O Hf Hf O O O O Hf Hf O Hf O Hf Hf O O O O O O O Hf Hf O O O O O O O O O Hf Hf O O O Hf Hf O O Hf O Hf O O O O Hf O Hf Hf O Hf Hf O O O O O Hf O Hf O O O O Sc Dy Dy O Dy O Dy O O Dy O O O O O Sc Dy O O", "tags": "00001100111011010101000000110000100001011011001110101111010001100100101011122122111212212221211121221111211112211212122221222111222112221212122111111111111111111111", "positions_angstrom": [[2.664, 7.051, 7.403], [5.564, 3.476, 7.874], [6.219, 0.589, 6.904], [2.446, 10.055, 8.814], [4.048, 2.476, 11.528], [1.869, 6.162, 17.288], [6.163, 3.412, 6.374], [1.375, 8.033, 5.37], [8.847, 9.561, 11.944], [6.823, 6.936, 10.054], [-0.048, 7.327, 12.126], [8.824, 4.387, 7.192], [5.232, 5.872, 11.708], [3.284, 6.26, 16.445], [7.292, 1.156, 8.016], [1.146, 5.369, 10.739], [5.41, 6.345, 5.88], [4.097, 7.176, 9.696], [6.736, 7.254, 5.571], [0.309, 10.001, 10.18], [0.376, 8.959, 7.621], [8.032, 5.595, 7.872], [9.531, 3.603, 8.432], [0.558, 3.048, 8.454], [3.46, 4.846, 8.452], [6.916, 9.828, 6.17], [3.651, 7.619, 15.656], [6.441, 0.381, 10.495], [0.179, 8.973, 6.023], [4.008, 6.889, 5.186], [3.392, 2.081, 8.474], [5.607, 4.732, 5.556], [1.255, 3.823, 11.283], [7.649, 8.38, 6.362], [3.836, 6.4, 8.33], [9.908, 4.815, 6.051], [5.872, 1.86, 5.907], [9.763, 10.646, 11.214], [5.21, 6.528, 7.479], [1.338, 7.741, 9.775], [0.052, 1.585, 13.957], [7.77, 8.082, 7.972], [5.302, 7.166, 10.761], [9.401, 6.86, 9.797], [9.162, 8.438, 5.724], [3.307, 0.58, 7.852], [8.037, 6.826, 8.925], [0.178, 0.782, 12.473], [9.069, 2.284, 14.035], [0.934, 4.253, 5.946], [2.658, 3.226, 11.903], [4.21, 3.451, 8.738], [7.436, 1.419, 9.667], [4.059, 0.838, 11.364], [1.106, 9.186, 9.06], [5.396, 10.346, 11.618], [0.987, 2.714, 5.324], [4.594, 3.376, 10.27], [1.383, 4.032, 7.475], [1.86, 5.415, 5.312], [4.829, 0.07, 7.6], [1.078, 2.912, 9.948], [8.924, 1.132, 10.257], [2.594, 0.757, 6.397], [7.766, 3.491, 6.392], [7.178, 2.931, 10.097], [0.278, 0.039, 5.516], [2.464, 6.873, 5.783], [5.32, 8.684, 11.397], [0.528, 1.597, 7.706], [0.349, 6.795, 10.658], [1.073, 1.298, 6.176], [4.478, 2.782, 17.508], [9.832, 6.244, 17.648], [8.693, 6.385, 19.295], [2.177, 9.712, 22.959], [0.706, 9.714, 21.566], [9.993, 11.408, 19.702], [8.677, 9.723, 21.359], [2.179, 2.71, 22.959], [8.866, 9.744, 19.242], [7.019, 2.943, 18.085], [10.029, 7.955, 19.691], [1.031, 11.463, 23.38], [5.736, 10.49, 13.196], [2.178, 6.208, 22.957], [10.094, 4.461, 21.844], [4.466, 6.15, 17.608], [7.431, 6.213, 22.943], [3.476, 7.96, 23.329], [4.841, 7.962, 21.854], [3.277, 3.063, 19.28], [3.474, 11.461, 23.334], [4.754, 4.266, 19.636], [6.374, 5.108, 15.892], [4.546, 8.06, 19.736], [8.678, 2.712, 21.361], [8.341, 5.303, 11.818], [0.709, 6.21, 21.56], [4.838, 11.462, 21.856], [5.828, 7.664, 18.202], [6.463, 8.089, 16.373], [4.296, 1.063, 19.546], [4.934, 9.666, 17.796], [3.423, 9.716, 21.373], [6.555, 6.72, 13.753], [0.852, 8.204, 15.63], [1.995, 2.821, 17.478], [4.864, 2.835, 14.904], [5.953, 9.713, 21.56], [4.842, 4.461, 21.853], [0.555, 4.397, 18.026], [1.748, 4.281, 19.535], [5.955, 2.71, 21.567], [9.579, 4.476, 19.576], [10.096, 7.962, 21.842], [3.522, 9.677, 19.266], [8.728, 7.965, 23.312], [6.285, 11.46, 23.378], [7.43, 9.713, 22.945], [8.681, 6.214, 21.358], [9.066, 4.3, 13.41], [1.031, 4.462, 23.38], [8.726, 0.965, 23.322], [3.427, 2.709, 21.373], [3.375, 4.909, 15.521], [3.1, 2.582, 15.715], [7.438, 11.116, 18.942], [7.432, 2.711, 22.949], [10.093, 0.965, 21.846], [3.475, 4.457, 23.329], [5.868, 1.193, 17.87], [7.629, 6.748, 15.339], [5.955, 6.213, 21.559], [6.286, 4.465, 23.374], [1.033, 7.959, 23.375], [7.508, 8.177, 19.164], [8.726, 4.464, 23.314], [0.624, 7.915, 17.46], [3.427, 6.208, 21.373], [5.755, 4.446, 17.669], [0.709, 2.713, 21.564], [6.287, 7.964, 23.373], [6.247, 11.204, 16.026], [9.974, 2.7, 17.605], [6.625, 4.228, 11.41], [0.021, 8.923, 13.84], [4.749, 9.532, 15.519], [8.663, 8.118, 14.276], [5.148, 4.922, 14.046], [1.894, 9.422, 18.233], [6.618, 1.815, 14.142], [9.82, 9.568, 17.509], [5.228, 2.916, 12.502], [0.699, 11.301, 17.008], [-0.044, 10.821, 14.996], [0.185, 3.621, 12.425], [9.164, 5.474, 14.914], [7.11, 3.878, 13.449], [1.326, 2.39, 14.614], [8.713, 2.484, 19.158], [8.108, 7.485, 12.229], [6.927, 5.861, 18.514], [3.133, 11.117, 15.975]]}, "notes_on_the_results": {"known_limit": "Where our DFT code holds a lanthanide's 4f shell in the core, it uses pslibrary's PAW files with an added f projector. That projector was set by agreement with VASP, so a repeat in VASP isn't wholly independent. "}, "run_times": ["melt and quench of 2 cells with the learned potential PET-MAD, 64 runs (164 atoms): 2,870 to 5,125 s each on 4 vCPUs (AMD EPYC).", "r²SCAN relaxation in our DFT code, 128 runs (164 atoms): 122 to 1,159 s each on 16 vCPUs (AMD EPYC, Intel Xeon).", "HSE06 single point in our DFT code, 4 runs (164 atoms): 461 to 818 s each on 16 vCPUs (AMD EPYC, Intel Xeon)."]}